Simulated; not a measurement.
{"formula": "P2N6H10S", "space_group": "P2_1/c", "property": "point defect", "of": {"defect": "H vacancy", "site": ["H", "4e", 0.4687, 0.2347, 0.7032]}, "method": {"name": "r²SCAN+rVV10 supercell at one k-point, searched from several starting structures in PBEsol, corrected for its size, and set against HSE06's band edges", "program": "VASP 6.6.1, with our DFT code for the band edges and the permittivity, and pydefect 0.10.1 for the correction"}, "notes": ["The remaining notes are on the crystal's structure and ground state.", "In a crystal of molecules, the gap in r²SCAN+rVV10 was typically 35 to 45% narrower than by G₀W₀ in our tests."], "caution": "Some of these results are doubtful; see the notes after them.", "structure": {"cell": {"a": 9.954, "b": 7.555, "c": 9.862, "beta": 107.38}, "sites": [["P", "4e", 0.1345, 0.0851, 0.2152], ["P", "4e", 0.3074, 0.6985, 0.6583], ["N", "4e", 0.0125, 0.5631, 0.2424], ["N", "4e", 0.0803, 0.2203, 0.0761], ["N", "4e", 0.1689, 0.6159, 0.6813], ["N", "4e", 0.2995, 0.5895, 0.1267], ["N", "4e", 0.339, 0.6026, 0.523], ["N", "4e", 0.4389, 0.6881, 0.8076], ["H", "4e", -0.0053, 0.1758, -0.0031], ["H", "4e", 0.0186, 0.0389, 0.6769], ["H", "4e", 0.0581, 0.6766, 0.2208], ["H", "4e", 0.1569, 0.242, 0.5329], ["H", "4e", 0.2691, 0.542, 0.0261], ["H", "4e", 0.263, 0.5242, 0.4601], ["H", "4e", 0.2971, 0.4998, 0.2027], ["H", "4e", 0.3993, 0.6631, 0.4693], ["H", "4e", 0.4516, 0.5649, 0.8517], ["H", "4e", 0.4687, 0.2347, 0.7032], ["S", "4e", 0.2975, 0.2078, 0.3538]], "relaxed_in": "r²SCAN+rVV10", "starting_structure": "a calculated one from the Materials Project"}, "values": {"host_band_gap_eV": 5.65, "stable_charges": [1, -1], "further_charges_may_be_stable": true, "transition_levels": [{"charges": "+1/-1", "above_valence_band_eV": 1.47, "below_conduction_band_eV": 4.18}], "formation_energy_with_fermi_level_at_valence_band_top_eV": {"+1": 0.86, "0": 2.42, "-1": 3.81}, "formation_energy_with_fermi_level_in_mid_gap_eV": 0.98, "growth_for_these_energies": {"chemical_potentials_from_elements_at_0_K_eV": {"H": -0.15}, "in_equilibrium_with": ["elemental P", "solid P₃N₉H₁₂ from the Materials Project", "solid PN₃H₆S from the Materials Project", "solid (NH₄)₂S from OQMD"]}, "capture_of_a_carrier": {"charge_before": 0, "captures": "electron", "zero_phonon_line_eV": 4.27, "relaxation_energy_eV": 1.31, "mean_phonon_energy_meV": 101, "huang_rhys_factor": 12.9, "classical_barrier_to_nonradiative_capture_eV": 1.68, "emission_peak_if_radiative_eV": 2.96, "emission_width_at_300_K_eV": 0.87}}, "ground_state": {"method": "r²SCAN+rVV10", "program": "our DFT code", "energy_above_hull_meV_per_atom": 0, "magnetic_order": "none"}, "notes_on_the_results": {"notes": ["Charges from +3 to −1 were calculated, in a supercell of 152 atoms whose images lie 11.7 Å apart. There, at one mean-value k-point, away from Γ, VASP relaxed eleven defect structures with PBEsol, and then, with r²SCAN+rVV10, the best at each charge that the defect held. A relaxation stops, often at its first step in the second functional, once it is predicted to gain under 4 meV more in the first or 8 meV in the second, and that gain is counted. One that runs out of steps may have up to 50 meV left. The size correction (after Kumagai and Oba) uses a static permittivity of 4.4 to 6.3 by axis. Of three sites it is on the one that is lowest at a charge of −1, by 0.03 and 0.11 eV in PBEsol. Its other charges were started only there, and on another site its levels may differ. Of the ten sites that H has, only three were calculated.", "Aligned by the mean electrostatic potential, HSE06's valence-band top lies 0.50 eV below r²SCAN+rVV10's, and its conduction-band bottom 0.39 eV above r²SCAN+rVV10's, whose gap is 4.76 eV with the supercell's settings. Unless it is said below, a deep level stays put while those edges move, so its depth changes by that edge's shift.", "The level (+1/−1) takes more than one electron at once, but there the charge 0 lies 0.09 eV higher, so near that a negative U isn't shown.", "At a charge of −1, its nearest N (at first 1.02 Å away) moves about 0.05 Å outwards. At a charge of +1, one N atom nearby moves 1.1 Å towards the site, and then has 2 H at 1.02 Å and 1 P at 1.64 Å, while 2 other N atoms move 0.6 to 0.9 Å towards the site, and one N and one S have formed a bond of 1.74 Å.", "By these energies the crystal can't form from H₂ and N₂ at 1000 K and 1 bar (−0.71 eV for H and −1.03 eV for N), so the growth that needs the least of those gases is taken, whether or not it is the best.", "At a charge of 0 the defect can capture an electron from the conduction-band bottom, which frees 4.27 eV. The atoms then move, by 3.0 amu^½ Å in mass-weighted distance, and give 1.31 eV to phonons, so the emission peaks at 2.96 eV. Of that relaxation, 0.28 eV is the correction for the cell's size, mostly for the ions' polarisation beyond it. The motion and its forces are only those within the cell. By the forces that set off that motion, the phonons' mean energy is 101 meV, and so the Huang–Rhys factor is 13. That makes the band 0.86 eV wide at half its height in the cold, and 0.87 eV at 300 K. The two states' parabolas cross 1.7 eV up, which is the classical barrier to capture without light. Any error in HSE06's gap passes into these energies. This capture is at the level (0/−1), 1.38 eV above the valence-band top and 4.27 eV below the conduction-band bottom. That isn't among the levels above, since the state at a charge of 0 misses being stable by 0.09 eV where it comes nearest. In that state, with one unpaired electron and 70% of the atoms' spin on one N, its nearest N (at first 1.02 Å away) moves about 0.1 Å outwards. Stiff modes rule the phonons' mean energy, so the Huang–Rhys factor is a lower bound. The electron is taken from its band's edge, though by this method it first traps itself in this crystal, by 1.17 eV, which would lower the zero-phonon line by as much. In our tests in GaN, this method's emission peaks were 0.15 to 0.9 eV too low.", "With the Fermi level less than 1.84 eV below the conduction-band bottom its energy is below zero, so it would form until it had pushed the Fermi level back.", "Only the nearest neighbours are listed, so longer bonds may be left out. HSE06 often makes so wide a gap too narrow, by a few tenths of an eV or, in the widest, by over 2 eV, so levels may lie further from one edge or both than is given, and one just inside the true gap may be missed. The edges' error also passes into the formation energies of charged states, and of those with a shallow or localised carrier."], "on_the_method": {"known_error": "This sort of defect wasn't checked systematically, but donors' levels deeper than 0.1 eV were 0.4 eV from measured ones on average, and anion vacancies' 0.6 eV; formation energies were 0.5 eV off for Schottky and Frenkel pairs, nearly all in halides, and a like calculation of neutral oxygen vacancies was 0.8 eV off."}}, "run_times": {"this_property": ["Our DFT code, r²SCAN single point, 2 runs (76 atoms): 9 s (18 k-points) and 29 s (60 k-points) on 16 vCPUs (Intel Xeon).", "Our DFT code, r²SCAN single point with band energies, 3 runs (76 atoms): from 8 s (18 k-points, bands at 5 k-points) to 42 s (18 k-points, bands at 68 k-points) on 16 vCPUs, summing to 73 s.", "Our DFT code, HSE06 single point (76 atoms, 8 k-points): 89 s on 32 vCPUs (Intel Xeon).", "Our DFT code, r²SCAN DFPT Γ-point phonons, permittivity and Born charges with their ground state (76 atoms, 18 k-points, further k-points of its own for the field's response): 4.8 min on 16 vCPUs (Intel Xeon).", "pydefect, finite-size charge corrections, 17 runs: 2 to 3 s each on 4 vCPUs, summing to 36 s.", "Its runs, timed or not, include those on the perfect crystal, and any on an element, but not those behind its hull of competing phases."]}}